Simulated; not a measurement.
{"formula": "BaCeW2N6", "space_group": "Amm2", "property": "Bader charges", "method": {"name": "r²SCAN, with Bader's analysis of the density", "program": "our DFT code", "known_error": "In our tests on over 100 crystals, our DFT code's and VASP's mean charges of an element differed by 0.01 e in the median, and by about 0.3 e at most, in perchlorates, where our DFT code's match a calculation with all the electrons."}, "notes": ["Sites are numbered by element in the order of the structure's list, and are given only where an element's atoms differ by 0.05 e or more.", "A Bader charge is not an oxidation state: in a salt it's usually smaller, and in an alloy it also counts how the atoms share the space.", "Our own script averages the atoms' charges, and gives any maximum of the density on a bond between two like atoms of a non-metal or metalloid to those atoms.", "The values leave out spin–orbit coupling."], "caution": "The crystal's structure or ground state is in some doubt; see the notes after the results.", "values": {"mean_charges_e": {"Ba": 1.49, "Ce": 2.14, "W": 2.55, "N": -1.45}, "charges_of_unlike_sites_e": {"N1": -1.51, "N2": -1.45, "N3": -1.48, "N4": -1.4}, "mean_basin_volumes_Å3": {"Ba": 21.6, "Ce": 16.9, "W": 10.6, "N": 13.5}}, "structure": {"cell": {"a": 3.825, "b": 7.816, "c": 9.408}, "sites": [["Ba", "2a", 0, 0, 0], ["Ce", "2a", 0, 0, 0.4274], ["W", "4e", 0.5, 0.2327, 0.7317], ["N", "2b", 0.5, 0, 0.2718], ["N", "2b", 0.5, 0, 0.7959], ["N", "4d", 0, 0.2401, 0.2873], ["N", "4e", 0.5, 0.2086, 0.5432]], "relaxed_in": "r²SCAN", "starting_structure": "a calculated one, made by putting other elements into a structure from the Materials Project or the Crystallography Open Database and relaxing it with the learned potential PET-OMat"}, "ground_state": {"method": "r²SCAN", "program": "our DFT code", "energy_above_hull_meV_per_atom": 0, "magnetic_order": "none"}, "notes_on_the_results": {"notes": ["The remaining notes are on the crystal's structure and ground state.", "In r²SCAN, a gap as narrow as this crystal's is often half the real one, or less."]}, "run_times": {"this_property": ["Our DFT code, r²SCAN single point with Bader charges (10 atoms, 250 k-points): 44 s on 4 vCPUs (Intel Xeon)."]}}